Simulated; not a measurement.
{"formula": "Rh2Zn3", "space_group": "P4/m", "property": "relaxed structure and formation energy", "method": {"name": "r²SCAN", "program": "dft", "known_error": "On alloys and other crystals with few anions or none in our tests, it missed measured formation enthalpies by 0.05 eV per atom and volumes by 1.5% on average. Its competing phases and elements may have used any of our builds. Put on one zero, their energies agreed within 0.13 meV per atom in nine of ten, but about one magnetic run in fifty ended in another state."}, "notes": ["A learned potential took the relaxation's first steps, and DFT finished it. No distortion of lower symmetry was looked for, except any that an order of spins or orbitals brings, so the crystal may be unstable against one.", "The hull is built from a list of measured and predicted phases of these elements, in the same method. Most of those were relaxed by a learned potential and then loosely by DFT, which in a few left the potential's cell as it was.", "In our tests the cohesive energies of 22 transition metals missed by 0.4 eV per atom on average, and a compound carries its elements' errors in proportion.", "The states at the Fermi level are averaged over about 0.1 eV.", "A label such as Zn1 counts that element's sites, in the structure's order.", "The formation energy is relative to fcc Rh and hcp Zn.", "Our list of phases has no other structure of this formula, so none was compared."], "structure": {"cell": {"a": 6.556, "c": 3.132}, "sites": [["Rh", "4j", 0.1991, 0.3786, 0], ["Zn", "1a", 0, 0, 0], ["Zn", "1d", 0.5, 0.5, 0.5], ["Zn", "4k", 0.1012, 0.6801, 0.5]], "relaxed_in": "r²SCAN", "before_relaxation": {"source": "a calculated one from the Alexandria database", "space_group": "P4/m", "cell": {"a": 6.637, "c": 3.177}, "sites": [["Rh", "4j", 0.1989, 0.3782, 0], ["Zn", "1a", 0, 0, 0], ["Zn", "1d", 0.5, 0.5, 0.5], ["Zn", "4k", 0.1014, 0.6798, 0.5]]}}, "values": {"formation_energy_eV_per_atom": -0.436, "energy_above_hull_meV_per_atom": 8, "cohesive_energy_eV_per_atom": 3.5, "band_gap_eV": 0.0, "states_at_fermi_level_per_eV_per_atom": 0.22, "unenhanced_sommerfeld_coefficient_mJ_per_K2_per_mol_of_atoms": 0.51, "density_g_per_cm3": 9.92, "volume_Å3_per_atom": 13.46, "magnetic_order": "none", "dimensions_of_bonding": 3, "is_polar": false, "nearest_neighbours_Å": {"Rh–Zn": 2.53, "Zn–Zn": 2.7}, "neighbours": {"Rh": "9 Zn at 2.53 to 2.80 Å and 5 Rh (2 at 3.01, 1 at 3.06 and 2 at 3.13 Å)", "Zn1": "10 Zn (8 at 2.70 and 2 at 3.13 Å) and 4 Rh at 2.80 Å", "Zn2": "8 Rh at 2.64 Å and 6 Zn (4 at 2.87 and 2 at 3.13 Å)", "Zn3": "6 Rh (2 at 2.53, 2 at 2.54 and 2 at 2.60 Å) and 4 Zn (2 at 2.70, 1 at 2.71 and 1 at 2.87 Å)"}, "lowest_mixture_of_other_formulas": [{"formula": "Rh3Zn4", "space_group": "R-3", "share_of_atoms": 0.7, "formation_energy_eV_per_atom": -0.451, "structure_is_from": "Alexandria"}, {"formula": "RhZn2", "space_group": "Cmcm", "share_of_atoms": 0.3, "formation_energy_eV_per_atom": -0.428, "structure_is_from": "Alexandria"}], "energy_above_that_mixture_meV_per_atom": 8}, "notes_on_the_results": {"notes": ["The relaxed crystal is itself among the listed phases, one from Alexandria.", "No lower state came from starting with parallel spins.", "Its electrons could fill whole bands, but these overlap the next by at least 1.29 eV."]}, "run_times": {"relaxation_and_ground_state": ["The learned potential PET-MAD, first guess at the structure, which DFT may not use (10 atoms): 16 s on 4 vCPUs (AMD EPYC).", "r²SCAN single point, 5 runs (10 atoms): from 8 s (224 k-points, light settings) to 15 s (640 k-points) on 4 vCPUs (AMD EPYC), summing to 57 s.", "r²SCAN relaxation (10 atoms, 256 k-points, 4 steps): 10 s on 16 vCPUs (AMD EPYC).", "r²SCAN single point with band energies (10 atoms, 324 k-points, bands at 228 k-points): 10 s on 16 vCPUs (AMD EPYC).", "Together these used 10 vCPU-minutes."]}}